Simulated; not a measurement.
{"formula": "C3H6N7NaO2", "space_group": "C2/c", "property": "Bader charges", "method": {"name": "r²SCAN+rVV10, with Bader's analysis of the density", "program": "our DFT code", "known_error": "In our tests on over 100 crystals, our DFT code's and VASP's mean charges of an element differed by 0.01 e in the median, and by about 0.3 e at most, in perchlorates, where our DFT code's match a calculation with all the electrons."}, "notes": ["Sites are numbered by element in the order of the structure's list, and are given only where an element's atoms differ by 0.05 e or more.", "A Bader charge is not an oxidation state: in a salt it's usually smaller, and in an alloy it also counts how the atoms share the space.", "Our own script averages the atoms' charges, and gives any maximum of the density on a bond between two like atoms of a non-metal or metalloid to those atoms.", "The remaining notes are on the crystal's structure and ground state.", "The gap in r²SCAN+rVV10 is typically 20 to 30% too narrow, by our tests."], "structure": {"cell": {"a": 12.855, "b": 10.727, "c": 12.511, "beta": 119.43}, "sites": [["Na", "4a", 0, 0, 0], ["Na", "4e", 0, 0.0069, 0.25], ["C", "8f", 0.0028, 0.4866, 0.8769], ["C", "8f", 0.1714, 0.3464, 0.7103], ["C", "8f", 0.2117, 0.4558, 0.2291], ["O", "8f", 0.0827, 0.1407, 0.4215], ["O", "8f", 0.0818, 0.1356, 0.9116], ["N", "8f", 0.0509, 0.4002, 0.4018], ["N", "8f", 0.0837, 0.3962, 0.9149], ["N", "8f", 0.1191, 0.4617, 0.6832], ["N", "8f", 0.1687, 0.4226, 0.4585], ["N", "8f", 0.1877, 0.4572, 0.966], ["N", "8f", 0.1868, 0.0164, 0.2194], ["N", "8f", 0.2129, 0.1429, 0.2315], ["H", "8f", 0.0542, 0.2269, 0.4045], ["H", "8f", 0.0831, 0.227, 0.9147], ["H", "8f", 0.1205, 0.2609, 0.6853], ["H", "8f", 0.1663, 0.1102, 0.9583], ["H", "8f", 0.1696, 0.1457, 0.4609], ["H", "8f", 0.1976, 0.356, 0.2215]], "relaxed_in": "r²SCAN+rVV10", "starting_structure": "a measured one from the Crystallography Open Database"}, "values": {"mean_charges_e": {"Na": 0.89, "C": 1.23, "O": -1.29, "N": -0.69, "H": 0.47}, "charges_of_unlike_sites_e": {"C1": 1.54, "C2": 1.07, "C3": 1.06, "N1": -0.73, "N2": -0.75, "N3": -1.41, "N4": -0.16, "N5": -0.17, "N6": -0.82, "N7": -0.78, "H1": 0.63, "H2": 0.62, "H3": 0.16, "H4": 0.62, "H5": 0.62, "H6": 0.19}, "mean_basin_volumes_Å3": {"Na": 8.5, "C": 7.3, "O": 20.3, "N": 13.7, "H": 3.3}}, "ground_state": {"method": "r²SCAN+rVV10", "program": "our DFT code", "energy_above_hull_meV_per_atom": 222, "magnetic_order": "none"}, "run_times": {"this_property": ["Our DFT code, r²SCAN+rVV10 single point with Bader charges (76 atoms, 63 k-points): 56 s on 16 vCPUs (AMD EPYC)."]}}